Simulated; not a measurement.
{"formula": "Am2Ta2O7", "space_group": "Fd-3m", "property": "optical response and colour of a metal", "method": {"name": "r²SCAN", "program": "dft", "known_error": "In our tests on 21 metals, its reflectance near 633 nm missed the measured one by 4 percentage points in the median, but by 19 to 28 in copper, TiN and AuAl₂, and in an earlier test by 38 in VN."}, "notes": ["The spectrum is that of independent particles, without local fields or spin–orbit coupling. The free electrons' damping isn't calculated, but taken as 0.1 eV. The transitions between bands are smeared by 0.1 eV, and their lifetimes, which would smooth peaks and dips, are left out.", "A reflectance is a flat surface's at normal incidence, and the colour is that of its mirror reflection in daylight. They and ε are means over polarisations. The film is free-standing and has that mean ε, and the sunlight is AM1.5G. The sphere is far smaller than the wavelength, and a value for a range is a mean over photon energy. The dip is the lowest clear local minimum from 390 to 750 nm, and its place is only rough.", "These are the figures of the magnetic order that is given, and can change much with that order. The plasma energy and colour can be far off if the moments are false. Correlation, which makes the electrons of a narrow f band heavier, is left out, so the real plasma energies are probably lower. r²SCAN misplaces the f levels of Am, so the transitions from or to them are unreliable.", "The lowest plasmon is taken as the first energy at which ε₁ rises through zero with an ε₂ under 2, or under 5 if that zero is sharp.", "The remaining notes are on the crystal's structure and ground state.", "Nearly all the compounds of Am from which the hull is built are copies of like elements' compounds, so a missing competing phase is likelier than usual.", "A partly filled 5f shell has several states in r²SCAN, and a calculation can end in one that is up to 0.1 eV per atom above the lowest, with another gap and another ranking of the magnetic orders. In our tests against measurement, r²SCAN bound trivalent americium too weakly, by about 0.8 eV for each Am atom, and tetravalent by 0.4. So it can make americium divalent where it really isn't.", "The ground state's moments on americium are the spins alone, without the orbital moments that spin–orbit coupling brings. In trivalent americium, the usual kind, the orbital moment cancels the spin, so americium may really have no moment.", "r²SCAN puts the filled 5f levels of americium too high and the empty ones too low, which can close a gap, and then makes its magnetic order unreliable.", "Without a U, r²SCAN can turn an insulating oxide or halide with moments into a metal.", "r²SCAN can give a metal moments that are too large, or that the real one lacks, and can choose the wrong order."], "values": {"unscreened_plasma_energy_of_free_electrons_eV": 0.9, "lowest_plasmon_eV": null, "interband_onset_eV": null, "reflectance_percent": {"450 nm": 15, "550 nm": 17, "633 nm": 8, "650 nm": 8}, "permittivity_at_633_nm": {"ε1": 2.8, "ε2": 1.1}, "dip_in_reflectance": {"wavelength_nm": 640, "reflectance_percent": 8}, "interband_ε2": {"0.5 eV": 11, "0.75 eV": 10, "1 eV": 9.3, "1.25 eV": 4.3, "1.5 eV": 3.1, "2 eV": 0.87, "3 eV": 2.5, "5 eV": 1.2}, "colour_CIELAB": {"L*": 45, "a*": -14, "b*": -1, "C*": 14}, "sunlight_absorbed_by_an_opaque_piece_percent": 79, "daylight_through_a_10_nm_film_percent": 82, "absorption_of_a_small_sphere_in_water_um2_per_um3": {"400 to 700 nm": 8.4, "700 to 1350 nm": 14}, "mean_interband_ε2_from_800_to_2500_nm": 7.2}, "structure": {"origin_choice": 2, "cell": {"a": 10.625}, "sites": [["Am", "16c", 0, 0, 0], ["Ta", "16d", 0.5, 0.5, 0.5], ["O", "8a", 0.125, 0.125, 0.125], ["O", "48f", 0.4334, 0.125, 0.125]], "relaxed_in": "r²SCAN", "starting_structure": "a guess, made by putting other elements into another crystal's structure, with its cell estimated from like compounds, by learned potentials and a fit to DFT's volumes"}, "ground_state": {"method": "r²SCAN", "program": "dft", "energy_above_hull_meV_per_atom": 26, "magnetic_order": "ferromagnetic"}, "notes_on_the_results": {"notes": ["The DFT code found the electrons' ground state again for the spectrum, with its own PAW datasets, at the structure that an earlier build had relaxed. The spectrum's ε₁ includes, at each photon energy, the part from the empty bands above those that are summed, and from the atoms' cores where their datasets allow that.", "The mean ε₁ first rises through zero at 0.60 eV, but with an ε₂ of 8.5 that is too damped to count as a plasmon. The mean ε has no plasmon up to 24 eV.", "Up to 8 eV, the mean ε₂ of the transitions between bands has local peaks of 3.0 at 2.4 eV, 2.7 at 3.0 eV, 9.3 at 5.7 eV and 3.7 at 7.4 eV. It is already over 1 at 0.3 eV, the lowest energy that is looked at, so no onset is given. But it falls under 1 higher up. Counting only energies below 5 eV, it stays there longest from 3.86 eV, and that stretch ends at 4.97 eV.", "Between 0.5 and 5 eV, a small sphere of it in water absorbs with its most prominent peak at 1.23 eV, where its cross-section for each volume is 19 μm² per μm³ and ε is −0.34 + 4.5i. The sphere's plasmon needs ε₁ near −3.5 and a small ε₂.", "The remaining notes are on the crystal's structure and ground state.", "The crystal lies 26 meV per atom above another structure of this formula, one built by analogy with a form of Eu₂Ta₂O₇, in space group Cmcm."]}, "run_times": {"this_property": ["r²SCAN single point with independent-particle optics (22 atoms, 8×8×8 k-mesh, 161 empty bands, k·p interpolation between the k-points, spin-polarised): 2.9 min on 16 vCPUs (Intel Xeon)."]}}